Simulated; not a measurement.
{"formula": "YMg3Rh4", "space_group": "P4/mmm", "property": "electric field gradients and quadrupole couplings", "method": {"name": "r²SCAN", "program": "dft", "known_error": "In our tests on 74 crystals, 83 quadrupole couplings of various elements lay typically 10% from the measured ones, and within 25% four times in five, though small ones can be far off."}, "notes": ["The gradients are for atoms at rest. Vzz is the tensor's principal value of largest size. A coupling is the size of eQVzz/h, for the isotope's tabulated quadrupole moment Q (Stone, IAEA, INDC(NDS)-0833, 2021). A site's number counts its element's sites in the structure's order."], "caution": "Some of these results are doubtful; see the notes after them.", "structure": {"cell": {"a": 4.49, "c": 6.367}, "sites": [["Y", "1a", 0, 0, 0], ["Mg", "1b", 0, 0, 0.5], ["Mg", "1c", 0.5, 0.5, 0], ["Mg", "1d", 0.5, 0.5, 0.5], ["Rh", "4i", 0, 0.5, 0.2631]], "relaxed_in": "r²SCAN", "starting_structure": "a calculated one from the Alexandria database"}, "values": {"sites": {"Y": {"Vzz_1e21_V_per_m2": 0.32, "asymmetry": 0.0}, "Mg1": {"Vzz_1e21_V_per_m2": 0.09, "asymmetry": 0.0, "Vzz_axis": "along c", "isotope": "25Mg", "quadrupole_coupling_size_MHz": 0.422, "highest_NQR_line_MHz": 0.127}, "Mg2": {"Vzz_1e21_V_per_m2": -0.11, "asymmetry": 0.0, "Vzz_axis": "along c", "isotope": "25Mg", "quadrupole_coupling_size_MHz": 0.545, "highest_NQR_line_MHz": 0.163}, "Mg3": {"Vzz_1e21_V_per_m2": 0.01}, "Rh": {"Vzz_1e21_V_per_m2": -3.08, "asymmetry": 0.58}}}, "ground_state": {"method": "r²SCAN", "program": "dft", "energy_above_hull_meV_per_atom": 6, "magnetic_order": "none"}, "notes_on_the_results": {"notes": ["At Mg1, a coarser mesh of k-points changes the gradient by 13%.", "At Mg3, a coarser mesh of k-points changes the gradient by 69%.", "At Y and Rh, a coarser mesh of k-points may change the gradient by up to a quarter, or by 0.04 × 10²¹ V/m² where it is small.", "At Mg3 the asymmetry comes out as 0.00, with Vzz along c, and 25Mg's coupling and highest NQR line as 0.057 and 0.017 MHz. Only Vzz is given as a value, and it shows only that the gradient is near zero, since in a metal so small a one may be mostly the k-mesh's noise."]}, "run_times": {"this_property": ["r²SCAN single point with electric field gradients (8 atoms, 2,916 k-points): 11 s on 16 vCPUs (AMD EPYC).", "r²SCAN single point with electric field gradients (8 atoms, 1,372 k-points): 19 s on 4 vCPUs (AMD EPYC).", "Together these used 4.2 vCPU-minutes."]}}